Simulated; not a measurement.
{"formula": "Ca3PdSn3Bi2", "space_group": "P-62m", "property": "optical response and colour of a metal", "method": {"name": "r²SCAN+rVV10", "program": "dft", "known_error": "In our tests on 21 metals, its reflectance near 633 nm missed the measured one by 4 percentage points in the median, but by 19 to 28 in copper, TiN and AuAl₂, and in an earlier test by 38 in VN."}, "notes": ["The spectrum is that of independent particles, without local fields or spin–orbit coupling. The free electrons' damping isn't calculated, but taken as 0.1 eV. The transitions between bands are smeared by 0.1 eV, and their lifetimes, which would smooth peaks and dips, are left out.", "A reflectance is a flat surface's at normal incidence, and the colour is that of its mirror reflection in daylight. They and ε are means over polarisations. The film is free-standing and has that mean ε, and the sunlight is AM1.5G. The sphere is far smaller than the wavelength, and a value for a range is a mean over photon energy. The dip is the lowest clear local minimum from 390 to 750 nm, and its place is only rough.", "The lowest plasmon is taken as the first energy at which ε₁ rises through zero with an ε₂ under 2, or under 5 if that zero is sharp. The strongest peak of energy loss can lie far higher. Over 8 eV ε₁ often grazes zero, so the plasmon can be many eV wide, and another zero could have counted. Its energy hasn't been tested against measurement."], "structure": {"cell": {"a": 8.045, "c": 4.402}, "sites": [["Ca", "3f", 0.3852, 0, 0], ["Pd", "1a", 0, 0, 0], ["Sn", "3g", 0.7758, 0, 0.5], ["Bi", "2d", "1/3", "2/3", 0.5]], "relaxed_in": "r²SCAN+rVV10", "starting_structure": "a calculated one from the Alexandria database"}, "values": {"unscreened_plasma_energy_of_free_electrons_eV": 4.31, "least_unscreened_plasma_energy_over_polarisations_eV": 3.63, "polarisation_of_plasmon_and_onset": "across c", "lowest_plasmon_eV": 12.9, "interband_onset_eV": null, "reflectance_percent": {"450 nm": 54, "550 nm": 50, "633 nm": 47, "650 nm": 46}, "permittivity_at_633_nm": {"ε1": 0.17, "ε2": 16}, "dip_in_reflectance": {"wavelength_nm": 660, "reflectance_percent": 46}, "interband_ε2": {"0.5 eV": 61, "0.75 eV": 30, "1 eV": 21, "1.25 eV": 14, "1.5 eV": 15, "2 eV": 16, "3 eV": 13, "5 eV": 7.9}, "colour_CIELAB": {"L*": 76, "a*": -2, "b*": -5, "C*": 5}, "sunlight_absorbed_by_an_opaque_piece_percent": 44, "daylight_through_a_10_nm_film_percent": 27, "width_of_hyperbolic_range_eV": 0.0, "absorption_of_a_small_sphere_in_water_um2_per_um3": {"400 to 700 nm": 14, "700 to 1350 nm": 8.8}, "mean_interband_ε2_from_800_to_2500_nm": 25}, "ground_state": {"method": "r²SCAN+rVV10", "program": "dft", "energy_above_hull_meV_per_atom": 57, "magnetic_order": "none"}, "notes_on_the_results": {"notes": ["The free electrons' plasma energy is 4.31 eV (4.6 across c and 3.6 along c). The plasmon is given for light polarised across c, where the crystal conducts best. With the transitions between bands, the lowest plasmon lies at 12.90 eV, where that polarisation's ε₁ rises through zero and ε₂, with the free electrons' part, is 0.42.", "For light polarised across c, the ε₂ of the transitions between bands is already over 1 at 0.3 eV, the lowest energy that is looked at, so no onset is given. A clear window, in which it stays under 1 just above the plasmon, is looked for only where the plasmon lies under 5 eV.", "At 633 nm, by axis, ε is −2.5 + 22i across c and 5.5 + 5.0i along c. Depending on the polarisation, it reflects 57% across c and 25% along c, a contrast of 33 points by the unrounded values.", "The absorption of a small sphere of it in water has no strong, clear peak between 0.5 and 5 eV, but rises to 72 μm² per μm³ by 5 eV. The sphere's plasmon needs ε₁ near −3.5 and a small ε₂.", "From 1.37 eV to 4.69 eV, ε₁ is negative for one polarisation and positive for another. But to count as hyperbolic it has to be larger in size than ε₂ in both, and no such range is 0.05 eV wide. Within that stretch it comes nearest at 2.81 eV, where ε is −7.2 + 14i across c and 6.8 + 13i along c."]}, "run_times": {"this_property": ["r²SCAN+rVV10 single point with independent-particle optics (9 atoms, 360 k-points, 150 bands, k·p interpolation between the k-points): 2.4 min on 4 vCPUs (AMD EPYC)."]}}